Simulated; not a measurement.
{"material": "Au(111) on BaWO₄(001) (scheelite structure)", "family": "metal films on oxides and halides", "design": {"metal": "Au(111)", "substrate": "BaWO4(001)"}, "interface": "Au(111) on BaWO₄(001) (scheelite structure)", "metal_structure": "fcc", "model": "A clean film on a clean face, at 0 K. It is strained to a common cell with at least six of its atoms to a layer, and never to a smaller one or a multiple of that, even where the two lattices match, so it usually meets the face at many different sites. The work of adhesion is the work to part them, or twice the metal's surface energy if that is less. The contact angle follows from it by the Young–Dupré equation.", "method": "r²SCAN+rVV10 with PAW at 450 eV, in the DFT code. The learned potential PET-MAD searched for the face's reconstruction and the film's placing, and DFT relaxed the lowest that it found, with the ceramic's lower half held and the film's outer layers rigid. There is no dipole correction. Each material's crystal and surface energy, and an insulator's band edges, were calculated once beforehand, and aren't among this design's timed runs.", "check_against_measurements": {"summary": "The work of adhesion was compared with published wetting, mostly read at second hand (Harding 1970, Ogino 1973, Li 1992, Gladkikh 2015, and others). Nearly all is of liquid drops, whose works were divided by 0.78, the median ratio of the liquids' measured tensions to the calculated surface energies. On 46 pairs, changes were 0.73 J/m² off, against 0.84 for predicting none, but changes of substrate alone were no better than predicting none, and Fe, Co and Ni on silica came out about 1 J/m² too low. So the least change is supported only for a change of metal. A single contact angle, fitted to all pairs, does better, at 0.60. Pairs that reacted in the laboratory were left out, though some are allowed here, such as Ti on MgO. The angle was not scored, and the height and the barrier are unchecked. Three pairs that were found later, on Y₂O₃ and BaTiO₃, were missed by 0.4 to 0.6 J/m², and leave those figures nearly as they are. Only 16 of the listed crystals were compared, so the rest are unchecked, as are films of Sb, Bi and compounds.", "properties": {"work of adhesion": {"bar": "missed, with an error in a change of 0.73 J/m² where at most 0.45 was allowed, and 73% of signs right where 80% were needed", "least_change_taken_as_resolved": "0.8 J/m²"}}, "failed": {"a work of adhesion's change between two substrates": "an error in a change of 0.68 J/m², against a bar of 0.45 and 0.60 for predicting no change"}}, "warnings": ["There is no Hubbard U, and no spin unless the metal is a magnet, so electrons that pass to the oxide's cations are poorly described."], "work_of_adhesion_J_per_m2": 0.49, "work_to_part_J_per_m2": 0.49, "work_to_part_before_sides_relax_J_per_m2": 0.51, "work_to_part_by_PET_MAD_J_per_m2": 0.13, "given_back_as_sides_relax_J_per_m2": {"film": 0.01, "ceramic": 0.02}, "contact_angle_degrees": 127, "metal_surface_energy_J_per_m2": 1.22, "ceramic_surface_energy_mean_of_both_faces_J_per_m2": 0.58, "first_layer_above_highest_ceramic_atom_angstrom": 2.65, "first_layer_to_nearest_ceramic_atom": {"Au–O": {"least_angstrom": 2.65, "mean_angstrom": 3.24, "film_atoms": 13, "film_atoms_near_the_least": 6, "near_means_within_angstrom": 0.35}, "Au–Ba": {"least_angstrom": 3.72, "mean_angstrom": 4.17, "film_atoms": 13, "film_atoms_near_the_least": 7, "near_means_within_angstrom": 0.35}, "Au–W": {"least_angstrom": 3.81, "mean_angstrom": 4.34, "film_atoms": 13, "film_atoms_near_the_least": 4, "near_means_within_angstrom": 0.35}}, "in_the_top_angstrom_of_a_cell_of_the_bare_face": "2 O and 1 Ba", "area_angstrom2": 94.6, "film_principal_strains": [0.059, -0.0564], "angle_as_laid_between_film_shortest_in_plane_bond_and_face_shortest_repeat_degrees": 8.1, "k_mesh": [4, 2, 1], "electron_barrier_with_HSE06_edges_eV": 3.02, "ceramic_HSE06_gap_on_its_mesh_eV": 6.33, "barrier_range_over_the_middle_atoms_eV": 0.13, "barrier_definition": "The bulk's HSE06 conduction edge, lined up on the electrostatic potential at the slab's middle atoms, less the slab's r²SCAN+rVV10 Fermi level. The range is the span of those atoms' line-ups. That span is between single sites of a thin, relaxed slab, and isn't the mean's error. In 173 test designs the innermost atoms alone moved the mean by at most about 0.25 eV.", "bulk_HSE06_and_r2SCAN_edges_seconds_on_16_CPUs": 168, "crystals": ["BaWO₄ is indexed in I41/a, with a = 5.615 Å, c = 12.570 Å, as DFT relaxed it. It started from the Materials Project's entry mp-19048, which PET-MAD relaxed first."], "structure_relaxed_by_PET_MAD": {"cell_angstrom": [[5.615, 5.615, 0.0], [-11.23, 5.615, 0.0], [0.0, 0.0, 32.191]], "elements": ["O", "O", "O", "O", "O", "O", "Ba", "Ba", "Ba", "W", "W", "W", "O", "O", "O", "O", "O", "O", "O", "O", "O", "O", "O", "O", "Ba", "Ba", "Ba", "W", "W", "W", "O", "O", "O", "O", "O", "O", "O", "O", "O", "O", "O", "O", "Ba", "Ba", "Ba", "W", "W", "W", "O", "O", "O", "O", "O", "O", "O", "O", "O", "O", "O", "O", "Ba", "Ba", "Ba", "W", "W", "W", "O", "O", "O", "O", "O", "O", "Au", "Au", "Au", "Au", "Au", "Au", "Au", "Au", "Au", "Au", "Au", "Au", "Au", "Au", "Au", "Au", "Au", "Au", "Au", "Au", "Au", "Au", "Au", "Au", "Au", "Au", "Au", "Au", "Au", "Au", "Au", "Au", "Au", "Au", "Au", "Au", "Au", "Au", "Au", "Au", "Au", "Au", "Au", "Au", "Au", "Au", "Au", "Au", "Au", "Au", "Au", "Au"], "positions_angstrom": [[-0.798, 7.224, 5.5], [-6.413, 7.224, 5.5], [-0.798, 1.609, 5.5], [-4.819, 9.631, 5.501], [0.796, 4.017, 5.501], [-4.819, 4.017, 5.501], [-2.804, 5.615, 6.404], [-8.418, 5.615, 6.404], [2.811, 5.615, 6.404], [-5.612, 8.425, 6.517], [0.002, 2.81, 6.517], [-5.612, 2.81, 6.517], [-6.909, 3.636, 7.463], [-6.909, 9.251, 7.463], [-1.294, 3.636, 7.463], [-4.311, 7.596, 7.453], [1.304, 1.982, 7.453], [1.304, 7.596, 7.453], [-1.289, 6.356, 8.534], [-6.904, 6.356, 8.534], [-1.289, 0.741, 8.534], [-4.32, 10.49, 8.536], [1.295, 4.875, 8.536], [-4.32, 4.875, 8.536], [-2.807, 8.421, 9.549], [-8.422, 8.421, 9.549], [-2.807, 2.806, 9.549], [-5.613, 5.614, 9.524], [-11.228, 5.614, 9.524], [0.001, 5.614, 9.524], [-4.896, 6.906, 10.527], [0.719, 1.291, 10.527], [0.719, 6.906, 10.527], [-6.333, 4.324, 10.527], [-6.333, 9.938, 10.527], [-0.719, 4.324, 10.527], [-3.512, 9.949, 11.765], [2.106, 4.334, 11.77], [-3.515, 4.338, 11.746], [-2.092, 6.891, 11.75], [-7.715, 6.896, 11.77], [-2.098, 1.28, 11.774], [-5.614, 8.422, 12.695], [0.008, 2.802, 12.697], [0.007, 8.419, 12.687], [-2.801, 5.612, 12.762], [-8.417, 5.612, 12.783], [2.813, 5.611, 12.788], [-4.096, 6.354, 13.749], [-9.711, 6.357, 13.772], [1.509, 6.343, 13.772], [-7.118, 4.869, 13.766], [4.102, 4.854, 13.774], [-1.512, 4.858, 13.748], [-4.11, 9.224, 14.823], [1.491, 3.58, 14.866], [-4.126, 3.584, 14.824], [-1.482, 7.617, 14.797], [-7.104, 7.623, 14.841], [-1.505, 1.97, 14.805], [-5.569, 5.622, 15.922], [-11.218, 5.605, 15.929], [-0.043, 5.582, 15.927], [-2.773, 8.442, 15.735], [2.818, 2.795, 15.783], [-2.83, 2.743, 15.741], [-7.619, 4.06, 16.749], [3.577, 4.023, 16.816], [-2.07, 3.95, 16.793], [-3.509, 7.212, 16.778], [-9.148, 7.17, 16.82], [2.026, 7.114, 16.75], [0.068, 8.425, 19.466], [4.424, 11.485, 19.5], [3.128, 8.893, 19.524], [-1.69, 10.557, 19.468], [-3.007, 7.951, 19.52], [1.32, 10.98, 19.484], [-4.735, 10.108, 19.473], [-0.403, 13.136, 19.47], [-6.393, 12.329, 19.479], [-7.699, 9.725, 19.456], [-3.433, 12.705, 19.456], [-9.419, 11.895, 19.47], [-5.1, 14.923, 19.476], [1.492, 9.356, 21.922], [0.214, 6.774, 21.932], [4.54, 9.798, 21.935], [-0.266, 11.495, 21.922], [-1.55, 8.906, 21.908], [2.779, 11.932, 21.921], [-3.276, 11.068, 21.896], [-4.579, 8.471, 21.927], [-4.974, 13.242, 21.918], [-6.296, 10.64, 21.916], [-1.986, 13.664, 21.884], [-7.995, 12.824, 21.911], [-9.286, 10.232, 21.896], [2.928, 10.303, 24.323], [1.632, 7.711, 24.323], [0.336, 5.12, 24.323], [1.2, 12.462, 24.323], [-0.095, 9.871, 24.323], [-1.391, 7.279, 24.323], [-1.823, 12.03, 24.323], [-3.119, 9.439, 24.323], [-3.551, 14.19, 24.323], [-4.846, 11.598, 24.323], [-6.142, 9.007, 24.323], [-6.574, 13.758, 24.323], [-7.87, 11.166, 24.323], [0.049, 8.287, 26.691], [4.368, 11.31, 26.691], [3.072, 8.719, 26.691], [-1.679, 10.447, 26.691], [-2.975, 7.855, 26.691], [1.344, 10.879, 26.691], [-4.702, 10.015, 26.691], [-0.383, 13.038, 26.691], [-6.43, 12.174, 26.691], [-7.726, 9.583, 26.691], [-3.407, 12.606, 26.691], [-9.453, 11.742, 26.691], [-5.134, 14.766, 26.691]]}, "structure_relaxed_by_DFT": {"cell_angstrom": [[5.615, 5.615, 0.0], [-11.23, 5.615, 0.0], [0.0, 0.0, 32.191]], "elements": ["O", "O", "O", "O", "O", "O", "Ba", "Ba", "Ba", "W", "W", "W", "O", "O", "O", "O", "O", "O", "O", "O", "O", "O", "O", "O", "Ba", "Ba", "Ba", "W", "W", "W", "O", "O", "O", "O", "O", "O", "O", "O", "O", "O", "O", "O", "Ba", "Ba", "Ba", "W", "W", "W", "O", "O", "O", "O", "O", "O", "O", "O", "O", "O", "O", "O", "Ba", "Ba", "Ba", "W", "W", "W", "O", "O", "O", "O", "O", "O", "Au", "Au", "Au", "Au", "Au", "Au", "Au", "Au", "Au", "Au", "Au", "Au", "Au", "Au", "Au", "Au", "Au", "Au", "Au", "Au", "Au", "Au", "Au", "Au", "Au", "Au", "Au", "Au", "Au", "Au", "Au", "Au", "Au", "Au", "Au", "Au", "Au", "Au", "Au", "Au", "Au", "Au", "Au", "Au", "Au", "Au", "Au", "Au", "Au", "Au", "Au", "Au"], "positions_angstrom": [[-0.798, 7.224, 5.5], [-6.413, 7.224, 5.5], [-0.798, 1.609, 5.5], [-4.819, 9.631, 5.501], [0.796, 4.017, 5.501], [-4.819, 4.017, 5.501], [-2.804, 5.615, 6.404], [-8.418, 5.615, 6.404], [2.811, 5.615, 6.404], [-5.612, 8.425, 6.517], [0.002, 2.81, 6.517], [-5.612, 2.81, 6.517], [-6.909, 3.636, 7.463], [-6.909, 9.251, 7.463], [-1.294, 3.636, 7.463], [-4.311, 7.596, 7.453], [1.304, 1.982, 7.453], [1.304, 7.596, 7.453], [-1.289, 6.356, 8.534], [-6.904, 6.356, 8.534], [-1.289, 0.741, 8.534], [-4.32, 10.49, 8.536], [1.295, 4.875, 8.536], [-4.32, 4.875, 8.536], [-2.807, 8.421, 9.549], [-8.422, 8.421, 9.549], [-2.807, 2.806, 9.549], [-5.613, 5.614, 9.524], [-11.228, 5.614, 9.524], [0.001, 5.614, 9.524], [-4.896, 6.906, 10.527], [0.719, 1.291, 10.527], [0.719, 6.906, 10.527], [-6.333, 4.324, 10.527], [-6.333, 9.938, 10.527], [-0.719, 4.324, 10.527], [-3.508, 9.957, 11.773], [2.102, 4.336, 11.777], [-3.512, 4.338, 11.751], [-2.092, 6.892, 11.75], [-7.709, 6.892, 11.772], [-2.102, 1.274, 11.779], [-5.608, 8.427, 12.706], [0.004, 2.8, 12.709], [0.009, 8.421, 12.698], [-2.801, 5.614, 12.77], [-8.413, 5.616, 12.797], [2.808, 5.611, 12.802], [-4.096, 6.353, 13.759], [-9.708, 6.362, 13.784], [1.508, 6.347, 13.788], [-7.114, 4.872, 13.78], [4.103, 4.859, 13.786], [-1.51, 4.866, 13.759], [-4.1, 9.232, 14.829], [1.493, 3.592, 14.861], [-4.133, 3.578, 14.836], [-1.473, 7.63, 14.806], [-7.099, 7.623, 14.834], [-1.51, 1.978, 14.822], [-5.55, 5.641, 15.95], [-11.214, 5.612, 15.957], [-0.066, 5.572, 15.956], [-2.754, 8.466, 15.75], [2.823, 2.802, 15.778], [-2.848, 2.729, 15.764], [-7.599, 4.091, 16.755], [3.586, 4.024, 16.812], [-2.105, 3.934, 16.827], [-3.478, 7.242, 16.805], [-9.142, 7.186, 16.821], [2.009, 7.091, 16.762], [0.13, 8.441, 19.462], [4.504, 11.516, 19.51], [3.212, 8.937, 19.515], [-1.645, 10.557, 19.466], [-2.963, 7.955, 19.519], [1.361, 10.99, 19.492], [-4.689, 10.115, 19.47], [-0.364, 13.137, 19.46], [-6.332, 12.35, 19.474], [-7.636, 9.74, 19.463], [-3.381, 12.714, 19.464], [-9.336, 11.928, 19.463], [-5.024, 14.95, 19.472], [1.513, 9.352, 21.872], [0.245, 6.781, 21.887], [4.564, 9.8, 21.891], [-0.252, 11.492, 21.882], [-1.533, 8.899, 21.862], [2.795, 11.923, 21.873], [-3.262, 11.056, 21.858], [-4.567, 8.464, 21.878], [-4.952, 13.245, 21.878], [-6.276, 10.642, 21.879], [-1.971, 13.657, 21.844], [-7.973, 12.823, 21.859], [-9.263, 10.232, 21.858], [2.881, 10.292, 24.202], [1.585, 7.701, 24.202], [0.289, 5.109, 24.202], [1.153, 12.452, 24.202], [-0.142, 9.86, 24.202], [-1.438, 7.269, 24.202], [-1.87, 12.02, 24.202], [-3.166, 9.428, 24.202], [-3.598, 14.179, 24.202], [-4.893, 11.588, 24.202], [-6.189, 8.996, 24.202], [-6.621, 13.747, 24.202], [-7.917, 11.156, 24.202], [0.002, 8.277, 26.569], [4.32, 11.3, 26.569], [3.025, 8.709, 26.569], [-1.726, 10.436, 26.569], [-3.022, 7.845, 26.569], [1.297, 10.868, 26.569], [-4.75, 10.004, 26.569], [-0.43, 13.028, 26.569], [-6.477, 12.164, 26.569], [-7.773, 9.572, 26.569], [-3.454, 12.596, 26.569], [-9.5, 11.732, 26.569], [-5.181, 14.755, 26.569]]}, "run_times": ["search of a film's placings with PET-MAD (124 atoms): 131 s on 16 vCPUs (AMD EPYC).", "r²SCAN+rVV10 relaxation of a slab, 5 runs (52 to 124 atoms): 50 to 392 s each on 16 vCPUs (AMD EPYC).", "r²SCAN+rVV10 levels of a slab (124 atoms): 114 s on 16 vCPUs (AMD EPYC)."]}